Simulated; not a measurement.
{"reaction": "Rh(Me-amd)(CO)2 → Rh(CO)2 + Me-amd", "what": "Loss of Me-amd from dicarbonyl(N,N'-dimethylacetamidinato)rhodium as a radical, in the gas", "ligands": {"Me-amd": "N,N'-dimethylacetamidinato", "CO": "carbonyl"}, "about": "Each species is calculated as one uncharged molecule in vacuum, in its lowest form found, whatever its form in a real solid, liquid or vapour. Molecules are chosen to fill series, and some have never been made.", "series": ["Loss of X from Rh(CO)2X as a radical, in the gas"], "method": {"program": "The DFT code, in Gaussian basis sets, with all electrons and scalar relativity (X2C).", "structures": "Shapes, conformers and spins were searched with the learned potential OrbMol-v2. The lowest few of each spin were then relaxed in PBE0-D3(BJ), which also gave the harmonic vibrations. That used x2c-TZVPPall on C and H, and the energies' basis on other atoms.", "energies": "Single points on those structures, each with a search for lower electronic states, in x2c-TZVPPall (quadruple zeta from K on) with added diffuse functions, and with no counterpoise correction. Open shells are unrestricted, and so is a singlet where that lowers it. Each species has the spin that is lowest in ωB97M-V, which is the main method. ωB97M(2) is a double hybrid. Its second-order term can fail badly for a partly filled d shell, above all in the first row.", "CCSD(T)": "On restricted Hartree–Fock orbitals, in x2c-TZVPPall, plus MP2's change on going to x2c-QZVPPall with added diffuse functions. Hf to Hg instead have cc-pwCVTZ-PP and cc-pwCVQZ-PP, with core potentials. The valence is correlated, with any shells just under it, and the rest is frozen. It isn't extrapolated to a complete basis. Where CCSD(T)'s reference wasn't Hartree–Fock's lowest determinant, both runs of MP2 kept that reference, by maximum overlap. ", "thermal_terms": "An ideal gas at 1 bar, of rigid rotors with PBE0-D3(BJ)'s unscaled harmonic vibrations. The entropy of modes under about 100 cm⁻¹ is damped by Grimme's formula. Only one conformer counts, so entropies and free energies of floppy molecules are rough. All the methods share these terms, and the spin–orbit shift.", "charges_and_bond_orders": "Intrinsic charges and spin populations come from the DFT code's own form of intrinsic atomic orbitals, and bond orders are Wiberg–Mayer indices in similar orbitals.", "spin_orbit_coupling": "Its shift is that of self-consistent two-component PBE0, in a triple-zeta basis with spin–orbit core potentials on heavy atoms. A light degenerate radical has its first-order lowering instead, and a free F, Cl or Br atom has its hydride's shift plus that lowering (an atom's from the DFT code's built-in PBE atom)."}, "check_against_measurements": "This reaction counts as unchecked, as the check had too few cases like it. On 30 measured transition metals' bond enthalpies (nearly all to F, Cl or methyl, and none of them to Zr or Hf), ωB97M-V is off by a mean of 18 kJ/mol (4.8%), and passes the marks that were set beforehand.", "check_of_the_search": "Of 139 random reactions that were searched again, with 2.5 times the effort and other random starts, 0 of 263 species and 2 of 32 saddles came out over 4 kJ/mol lower. The largest fall in a barrier was 41 kJ/mol (13%). The reaction enthalpies moved by a mean of 0.1 kJ/mol (0.04%). That leaves out 1 whose repeat hadn't ended.", "doubts": ["Some of these results are doubtful; see the notes after them."], "products_less_reactants": {"enthalpy_at_298_K_kJ_per_mol": {"ωB97M-V": 369.4, "PBE0-D3(BJ)": 363.1, "r²SCAN-D4": 368.1, "ωB97M(2)": 405.3, "CCSD(T)": 396.3}, "agreement": "The 5 values agree on its sign. They span 42 kJ/mol, or 11% of ωB97M-V's.", "its_parts_kJ_per_mol": {"ωB97M-V electronic energy": 384.5, "spin–orbit shift": -0.2, "PBE0-D3(BJ) zero-point energy": -16.2, "heating to 298 K": 1.3}, "PBE0-D3(BJ)_entropy_at_298_K_J_per_mol_K": 202, "ωB97M-V_Gibbs_energy_at_1_bar_kJ_per_mol": {"298 K": 309, "500 K": 266, "700 K": 222}, "D3(BJ)_dispersion's_part_of_PBE0's_value_kJ_per_mol": 15.0}, "the_broken_bond_in_PBE0-D3(BJ)": {"ligand": "Me-amd", "binds": "by 2 of its 2 possible donor atoms", "distances_Å": {"Rh–N": [2.067, 2.068]}, "sum_of_those_bonds'_orders": 0.77, "ligand's_intrinsic_charge_e": -0.34, "ligand's_Bader_charge_e": -0.4, "electronic_energy_to_part_the_unrelaxed_fragments_kJ_per_mol": 432, "their_relaxation_afterwards_kJ_per_mol": {"the rest": -23, "the ligand": -31}}, "ceilings_on_the_rate": {"method": "A rough ceiling, as no path was searched: the equilibrium constant, times the rate at which the two products would rejoin if every collision of hard spheres 5 Å across did so, and at most kT/h. A barrier to rejoining, a change of spin or the need to line up makes the real rate lower, perhaps by powers of ten. It's the forward rate alone, in the high-pressure limit, so a small molecule at a reactor's pressure can be far slower, and a surface far faster. The rates aren't checked against measurements, and an error of 10 kJ/mol changes one 8-fold at 300 °C. The methods share their entropies, whose error can be tenfold too, and isn't in the spread.", "200 °C": {"log10_of_the_rate_per_s": {"ωB97M-V": -20.3, "PBE0-D3(BJ)": -19.6, "r²SCAN-D4": -20.1, "ωB97M(2)": -24.2, "CCSD(T)": -23.2}, "spread_across_methods_in_powers_of_ten": 4.7, "in_ωB97M-V": {"set_by": "the products' parting", "ΔH_kJ_per_mol": 368, "log10_of_the_prefactor_of_exp(−ΔH/RT)_per_s": 20.4}}, "300 °C": {"log10_of_the_rate_per_s": {"ωB97M-V": -13.1, "PBE0-D3(BJ)": -12.5, "r²SCAN-D4": -13.0, "ωB97M(2)": -16.4, "CCSD(T)": -15.5}, "spread_across_methods_in_powers_of_ten": 3.8, "in_ωB97M-V": {"set_by": "the products' parting", "ΔH_kJ_per_mol": 368, "log10_of_the_prefactor_of_exp(−ΔH/RT)_per_s": 20.4}}, "400 °C": {"log10_of_the_rate_per_s": {"ωB97M-V": -8.0, "PBE0-D3(BJ)": -7.6, "r²SCAN-D4": -8.0, "ωB97M(2)": -10.8, "CCSD(T)": -10.1}, "spread_across_methods_in_powers_of_ten": 3.3, "in_ωB97M-V": {"set_by": "the products' parting", "ΔH_kJ_per_mol": 367, "log10_of_the_prefactor_of_exp(−ΔH/RT)_per_s": 20.4}}}, "species": [{"species": "Rh(Me-amd)(CO)2", "name": "dicarbonyl(N,N'-dimethylacetamidinato)rhodium", "formula": "C6H9N2O2Rh", "spin": "singlet", "spins_tried": ["singlet", "triplet"], "starts_relaxed": {"by the learned potential": 30, "by DFT, until clearly higher": 2}, "in_PBE0-D3(BJ)": {"bonds_to_the_centre": [{"ligand": "Me-amd", "count": 1, "binds": "by 2 of its 2 possible donor atoms", "distances_Å": {"Rh–N": [2.067, 2.068]}, "sum_of_those_bonds'_orders": 0.77, "ligand's_intrinsic_charge_e": -0.34}, {"ligand": "CO", "count": 2, "distances_Å": {"Rh–C": 1.846}, "bond_order": 1.02, "relaxed_force_constant_N_per_m": 327, "ligand's_intrinsic_charge_e": -0.05}], "angles_degrees": {"C–Rh–C": [91], "C–Rh–N": [103, 166, 167], "N–Rh–N": [64]}, "centre's_charge_e": {"intrinsic": 0.45, "Bader": 0.65}, "dipole_moment_D": 3.95, "highest_filled_level_eV": -5.96, "orbital_gap_eV": 4.67, "zero_point_energy_kJ_per_mol": 390.3, "entropy_at_298_K_J_per_mol_K": 486, "strongest_harmonic_infrared_bands_[cm⁻¹,km/mol]": [[1432, 94], [1585, 214], [2095, 983], [2159, 716], [2997, 187]], "atoms_Å": "Rh 0.000 0.000 0.000; C 0.494 -2.272 -2.300; N -0.063 -1.763 -1.079; C -0.148 -2.470 0.038; C 0.166 -3.922 0.167; N -0.520 -1.701 1.053; C -0.473 -2.147 2.416; H -0.031 -3.170 -2.641; H 0.383 -1.520 -3.080; H 1.562 -2.512 -2.221; H -0.607 -4.426 0.747; H 0.252 -4.402 -0.804; H 1.111 -4.052 0.702; H -1.024 -3.083 2.555; H -0.939 -1.398 3.054; H 0.551 -2.303 2.781; C 0.503 1.241 -1.270; O 0.825 1.987 -2.069; C -0.048 1.313 1.296; O -0.076 2.105 2.115"}}, {"species": "Rh(CO)2", "name": "dicarbonylrhodium", "formula": "C2O2Rh", "spin": "doublet", "⟨S²⟩_in_ωB97M-V": 0.756, "starts_relaxed": {"by the learned potential": 16, "by DFT, until clearly higher": 6}, "in_PBE0-D3(BJ)": {"bonds_to_the_centre": [{"ligand": "CO", "count": 2, "distances_Å": {"Rh–C": 1.852}, "bond_order": 1.1, "relaxed_force_constant_N_per_m": 277, "ligand's_intrinsic_charge_e": -0.1}], "angles_degrees": {"C–Rh–C": [100]}, "centre's_charge_e": {"intrinsic": 0.19, "Bader": 0.28}, "centre's_intrinsic_spin_population": 0.61, "dipole_moment_D": 2.75, "highest_filled_level_eV": -6.34, "orbital_gap_eV": 3.27, "zero_point_energy_kJ_per_mol": 40.0, "entropy_at_298_K_J_per_mol_K": 326, "strongest_harmonic_infrared_bands_[cm⁻¹,km/mol]": [[301, 4], [458, 61], [483, 5], [2065, 1310], [2124, 434]], "atoms_Å": "Rh 0.000 0.000 0.000; C 1.160 1.246 -0.731; O 1.948 2.029 -0.992; C 0.567 0.034 1.763; O 1.051 0.195 2.785"}}, {"species": "Me-amd", "name": "the neutral radical of the N,N'-dimethylacetamidinato ligand", "formula": "C4H9N2", "smiles": "C[N]C(C)=NC", "spin": "doublet", "⟨S²⟩_in_ωB97M-V": 0.786}], "notes_on_the_results": {"doubts": ["ωB97M-V's reaction energy is 27 kJ/mol below CCSD(T)'s 411 (both electronic), so the main value is unsure.", "The reaction energy by ωB97M(2) lies 36 kJ/mol outside the range of ωB97M-V, PBE0-D3(BJ) and r²SCAN-D4. Either side may be wrong, as where one determinant describes a species badly.", "The DFT code warned of Me-amd in CCSD(T) (reference not lowest), so that method's value is less sure."]}, "run_times": ["search over shapes, conformers and spins, with the learned potential OrbMol-v2, 3 runs (5 to 20 atoms): 16 to 184 s each on 4 vCPUs (AMD EPYC).", "PBE0-D3(BJ) relaxations and vibrations, in the DFT code (20 atoms): 524 s on 8 vCPUs (AMD EPYC).", "single points in four functionals, with PBE0's charges and bond orders, in the DFT code (20 atoms): 208 s on 8 vCPUs (AMD EPYC).", "PBE0-D3(BJ) relaxations and vibrations, in the DFT code, 2 runs (5 to 15 atoms): 69 to 636 s each on 4 vCPUs (AMD EPYC).", "single points in four functionals, with PBE0's charges and bond orders, in the DFT code, 2 runs (5 to 15 atoms): 68 to 73 s each on 4 vCPUs (AMD EPYC).", "PBE0 single points without and with spin–orbit coupling, in the DFT code (20 atoms): 17 s on 8 vCPUs (AMD EPYC).", "CCSD(T) in a triple-zeta basis, and MP2 in a quadruple-zeta one, in the DFT code (20 atoms): 29 s on one H200.", "PBE0 single points without and with spin–orbit coupling, in the DFT code, 2 runs (5 to 15 atoms): 27 to 29 s each on 4 vCPUs (AMD EPYC).", "CCSD(T) in a triple-zeta basis, and MP2 in a quadruple-zeta one, in the DFT code (5 atoms): 133 s on 8 vCPUs (AMD EPYC).", "CCSD(T) in a triple-zeta basis, and MP2 in a quadruple-zeta one, in the DFT code, 2 runs (15 atoms): 464 to 522 s each on 16 vCPUs (AMD EPYC).", "PBE0-D3(BJ) single points of the two unrelaxed fragments, in the DFT code (5 atoms): 11 s on 8 vCPUs (Intel Xeon)."]}